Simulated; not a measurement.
{"formula": "K2ReCl5F", "space_group": "I4mm", "property": "a calculation that gave no result", "of": {"calculation": "magnetocrystalline anisotropy", "settings": {"functional": "r2SCAN", "self-consistent": false}}, "method": {"name": "magnetocrystalline anisotropy, for the crystal as relaxed in r²SCAN+rVV10", "program": "dft"}, "notes": ["The remaining notes are on the crystal's structure and ground state.", "Without a U, the gap in r²SCAN+rVV10 of a compound with moments on an open d shell can be several times too narrow.", "The magnetic orders were compared without spin–orbit coupling, which is strong on Re, and can change which is lowest.", "r²SCAN+rVV10 can choose the wrong magnetic order, or give one to a crystal that really has none."], "structure": {"cell": {"a": 6.869, "c": 9.364}, "sites": [["K", "4b", 0, 0.5, 0], ["Re", "2a", 0, 0, 0.2496], ["Cl", "2a", 0, 0, -0.0002], ["Cl", "8c", 0.2429, 0.2429, 0.251], ["F", "2a", 0, 0, 0.4581]], "relaxed_in": "r²SCAN+rVV10", "starting_structure": "a calculated one from the Alexandria database"}, "ground_state": {"method": "r²SCAN+rVV10", "program": "dft", "energy_above_hull_meV_per_atom": 25, "magnetic_order": "antiferromagnetic"}, "notes_on_the_results": {"notes": ["The anisotropy is not settled, since the spins' response to spin–orbit coupling could not be solved in second variation. Self-consistent runs, which don't need that response, weren't made."]}, "run_times": {"this_calculation": ["r²SCAN single point with force-theorem magnetic anisotropy, stopped by an error (18 atoms, 32 k-points, spin-polarised): 86 s on 16 vCPUs (Intel Xeon).", "r²SCAN single point (18 atoms, 32 k-points, spin-polarised): 53 s on 4 vCPUs (Intel Xeon).", "pymatgen, Ewald sums of magnetic dipoles: 1 s on 4 vCPUs (AMD EPYC).", "Together these used 27 vCPU-minutes."]}}